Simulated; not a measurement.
{"formula": "CsK2Ho(PO4)2", "space_group": "P-3m1", "property": "infrared spectrum", "method": {"name": "r²SCAN, from the harmonic vibrations at Γ and the Born charges", "program": "our DFT code", "known_error": "In our tests of r²SCAN on 200 measured infrared and Raman lines of 41 crystals, half of the frequencies were within 1.6% and nine in ten within 7%, soft ones worst, but no intensity was compared with a measurement; none of those tests used our PAW files with 4f in the core."}, "notes": ["By symmetry, the optical modes are 5A1g + 6Eg, seen in Raman spectra alone; 6A2u + 7Eu, seen in infrared spectra alone; and A1u + A2g, seen in neither.", "Only a few kinds of bond are examined in naming a mode's motion, so it may also stretch others.", "The lines are at their harmonic, transverse frequencies. Stability away from Γ wasn't calculated. Intensities are areas, averaged over directions and for a mole of the formula as it's written. A relative one has the largest as 100, and is null where symmetry forbids the line. Brackets give the direction of the field that is absorbed. Only the main shares of the kinetic energy are given.", "The remaining notes are on the crystal's structure and ground state.", "Ho is calculated as trivalent, with its 4f electrons held in the core, so their moment and levels are left out. Its PAW file is pslibrary's, regenerated with an added f projector that was set by agreement with VASP.", "The gap in r²SCAN is usually too narrow, but the 4f levels that are left out, above all Pr's and Tb's, can really lie inside a wide gap, and make the real one narrower still."], "structure": {"cell": {"a": 5.651, "c": 7.955}, "sites": [["Cs", "1a", 0, 0, 0], ["K", "2d", "1/3", "2/3", 0.254], ["Ho", "1b", 0, 0, 0.5], ["P", "2d", "1/3", "2/3", 0.7313], ["O", "2d", "1/3", "2/3", 0.9214], ["O", "6i", 0.1849, 0.8151, 0.6624]], "relaxed_in": "r²SCAN", "starting_structure": "a measured one from the Crystallography Open Database"}, "values": {"infrared_active_lines": 13, "strongest_line_cm-1": 972, "its_intensity_km_per_mol": 5121, "total_intensity_km_per_mol": 9369, "highest_polar_longitudinal_frequency_cm-1": 1170, "lines": [{"frequency_cm-1": 60, "symmetry": "Eg", "relative_intensity": null, "raman_active": true, "kinetic_energy": "O 75%, K 20%", "motion": "turns PO₄ groups"}, {"frequency_cm-1": 64, "symmetry": "Eu (⊥ c)", "relative_intensity": 0, "raman_active": false, "kinetic_energy": "Cs 75%"}, {"frequency_cm-1": 96, "symmetry": "A2u (∥ c)", "relative_intensity": 0, "raman_active": false, "kinetic_energy": "Cs 67%, K 25%"}, {"frequency_cm-1": 102, "symmetry": "A2g", "relative_intensity": null, "raman_active": false, "kinetic_energy": "O 100%", "motion": "turns PO₄ groups"}, {"frequency_cm-1": 105, "symmetry": "A1g", "relative_intensity": null, "raman_active": true, "kinetic_energy": "K 99%"}, {"frequency_cm-1": 111, "symmetry": "A2u (∥ c)", "relative_intensity": 3, "raman_active": false, "kinetic_energy": "K 61%"}, {"frequency_cm-1": 131, "symmetry": "Eu (⊥ c)", "relative_intensity": 2, "raman_active": false, "kinetic_energy": "O 87%", "motion": "turns PO₄ groups"}, {"frequency_cm-1": 146, "symmetry": "Eg", "relative_intensity": null, "raman_active": true, "kinetic_energy": "K 77%, O 23%"}, {"frequency_cm-1": 148, "symmetry": "Eu (⊥ c)", "relative_intensity": 1, "raman_active": false, "kinetic_energy": "K 71%"}, {"frequency_cm-1": 155, "symmetry": "A1u", "relative_intensity": null, "raman_active": false, "kinetic_energy": "O 100%", "motion": "turns PO₄ groups"}, {"frequency_cm-1": 192, "symmetry": "Eg", "relative_intensity": null, "raman_active": true, "kinetic_energy": "O 76%, P 21%", "motion": "shifts PO₄ groups"}, {"frequency_cm-1": 195, "symmetry": "Eu (⊥ c)", "relative_intensity": 23, "raman_active": false, "kinetic_energy": "O 46%, Ho 43%"}, {"frequency_cm-1": 216, "symmetry": "A2u (∥ c)", "relative_intensity": 7, "raman_active": false, "kinetic_energy": "Ho 56%, O 31%"}, {"frequency_cm-1": 223, "symmetry": "A1g", "relative_intensity": null, "raman_active": true, "kinetic_energy": "O 63%, P 36%", "motion": "shifts PO₄ groups"}, {"frequency_cm-1": 383, "symmetry": "Eu (⊥ c)", "relative_intensity": 0, "raman_active": false, "kinetic_energy": "O 100%", "motion": "bends PO₄ groups"}, {"frequency_cm-1": 409, "symmetry": "Eg", "relative_intensity": null, "raman_active": true, "kinetic_energy": "O 100%", "motion": "bends PO₄ groups"}, {"frequency_cm-1": 531, "symmetry": "A2u (∥ c)", "relative_intensity": 5, "raman_active": false, "kinetic_energy": "O 73%, P 27%", "motion": "bends PO₄ groups"}, {"frequency_cm-1": 555, "symmetry": "A1g", "relative_intensity": null, "raman_active": true, "kinetic_energy": "O 80%, P 20%", "motion": "bends PO₄ groups"}, {"frequency_cm-1": 576, "symmetry": "Eu (⊥ c)", "relative_intensity": 4, "raman_active": false, "kinetic_energy": "O 64%, P 34%", "motion": "bends PO₄ groups"}, {"frequency_cm-1": 580, "symmetry": "Eg", "relative_intensity": null, "raman_active": true, "kinetic_energy": "O 65%, P 35%", "motion": "bends PO₄ groups"}, {"frequency_cm-1": 972, "symmetry": "Eu (⊥ c)", "relative_intensity": 100, "raman_active": false, "kinetic_energy": "O 59%, P 41%", "motion": "stretches P–O antisymmetrically"}, {"frequency_cm-1": 974, "symmetry": "A2u (∥ c)", "relative_intensity": 7, "raman_active": false, "kinetic_energy": "O 97%", "motion": "stretches P–O symmetrically"}, {"frequency_cm-1": 977, "symmetry": "Eg", "relative_intensity": null, "raman_active": true, "kinetic_energy": "O 61%, P 39%", "motion": "stretches P–O antisymmetrically"}, {"frequency_cm-1": 999, "symmetry": "A1g", "relative_intensity": null, "raman_active": true, "kinetic_energy": "O 100%", "motion": "stretches P–O symmetrically"}, {"frequency_cm-1": 1102, "symmetry": "A2u (∥ c)", "relative_intensity": 30, "raman_active": false, "kinetic_energy": "O 60%, P 40%", "motion": "stretches P–O antisymmetrically"}, {"frequency_cm-1": 1159, "symmetry": "A1g", "relative_intensity": null, "raman_active": true, "kinetic_energy": "O 57%, P 43%", "motion": "stretches P–O antisymmetrically"}]}, "ground_state": {"method": "r²SCAN", "program": "our DFT code", "energy_above_hull_meV_per_atom": 0, "magnetic_order_without_4f_moments": "none"}, "notes_on_the_results": {"notes": ["The Born charges, as means over directions and each element's atoms, are 1.35 for Cs, 1.22 for K, 4.14 for Ho, 3.59 for P and −1.89 for O. A line's dipole needn't follow from the mean Born charges, since their principal values run from −3.34 to −1.27 for O."]}, "run_times": {"this_property": ["Our DFT code, r²SCAN DFPT Γ-point phonons, permittivity and Born charges with their ground state (14 atoms, 48 k-points): 2.5 min on 16 vCPUs (AMD EPYC)."]}}